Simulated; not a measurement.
{"formula": "Gd2HgO4", "space_group": "C2/m", "property": "relaxed structure and formation energy", "method": {"name": "r²SCAN", "program": "dft", "known_error": "On oxides and halides in our tests, it missed measured formation enthalpies by 0.07 eV per atom and volumes by 1% on average. Its competing phases and elements may have used any of our builds. Put on one zero, their energies agreed within 0.13 meV per atom in nine of ten, but about one magnetic run in fifty ended in another state."}, "notes": ["A learned potential took the relaxation's first steps, and DFT finished it. No distortion of lower symmetry was looked for, except any that an order of spins or orbitals brings, so the crystal may be unstable against one.", "The values with spin–orbit coupling rest on a further run, with no atom moved and the spins started along c. All the others leave it out.", "The hull is built from a list of measured and predicted phases of these elements, in the same method. Most of those were relaxed by a learned potential and then loosely by DFT, which in a few left the potential's cell as it was.", "A label such as Gd1 counts that element's sites, in the structure's order.", "Our list of phases has no other structure of this formula, so none was compared.", "The relaxed crystal is itself among the listed phases, one from the Materials Project.", "Its gap is called direct or indirect in the zone of the magnetic cell, which is twice as large as the crystal's primitive cell and folds its bands.", "The gap in r²SCAN is typically 20 to 30% too narrow, by our tests.", "r²SCAN can choose the wrong magnetic order, or give one to a crystal that really has none."], "caution": "Some of these results are doubtful; see the notes after them.", "structure": {"cell": {"a": 13.679, "b": 3.687, "c": 10.134, "beta": 121.94}, "sites": [["Gd", "4i", 0.1195, 0, 0.4605], ["Gd", "4i", 0.3401, 0, 0.2001], ["Hg", "4i", 0.3864, 0, 0.8389], ["O", "4i", 0.0817, 0, 0.6533], ["O", "4i", 0.2686, 0, 0.3875], ["O", "4i", 0.298, 0, 0.9441], ["O", "4i", 0.4645, 0, 0.7204]], "relaxed_in": "r²SCAN", "before_relaxation": {"source": "a calculated one from the Materials Project", "space_group": "C2/m", "cell": {"a": 13.713, "b": 3.684, "c": 10.168, "beta": 122.16}, "sites": [["Gd", "4i", 0.1193, 0, 0.4605], ["Gd", "4i", 0.3395, 0, 0.1998], ["Hg", "4i", 0.3866, 0, 0.8387], ["O", "4i", 0.0822, 0, 0.6532], ["O", "4i", 0.2677, 0, 0.3868], ["O", "4i", 0.2979, 0, 0.9447], ["O", "4i", 0.4649, 0, 0.7192]]}}, "values": {"formation_energy_eV_per_atom": -2.81, "energy_above_hull_meV_per_atom": 0, "cohesive_energy_eV_per_atom": 5.65, "band_gap_eV": 2.72, "gap_is_direct": true, "least_direct_gap_eV": 2.72, "density_g_per_cm3": 8.87, "volume_Å3_per_atom": 15.49, "magnetic_order": "antiferromagnetic", "kind_of_order_is_decided_in_this_method": false, "net_moment_μB_per_formula_unit": 0.0, "formation_energy_with_spin_orbit_eV_per_atom": -2.815, "band_gap_with_spin_orbit_eV": 2.72, "dimensions_of_bonding": 3, "is_polar": false, "nearest_neighbours_Å": {"Hg–O": 1.99, "Gd–O": 2.25}, "neighbours": {"Gd1 and Gd2": "7 O at 2.25 to 2.56 Å", "Hg": "4 O (2 at 1.99 and 2 at 2.83 Å, the nearest two 176° apart) [HgO₄, with angles of 81, 85, 92 and 176°]", "O1": "4 Gd (2 at 2.25, 1 at 2.27 and 1 at 2.36 Å)", "O2": "4 Gd (2 at 2.37, 1 at 2.51 and 1 at 2.56 Å) and 2 Hg at 2.83 Å", "O3 and O4": "1 Hg at 1.99 Å and 3 Gd at 2.34 to 2.49 Å"}, "shortest_distances_of_other_pairs_Å": {"Hg–Hg": 3.1, "Gd–Hg": 3.44, "Gd–Gd": 3.68}, "lowest_mixture_of_other_formulas": [{"formula": "Gd2O3", "space_group": "Ia-3", "share_of_atoms": 0.714, "formation_energy_eV_per_atom": -3.722, "structure_is_from": "the Materials Project"}, {"formula": "HgO", "space_group": "Pnma", "share_of_atoms": 0.286, "formation_energy_eV_per_atom": -0.403, "structure_is_from": "the Materials Project"}], "energy_above_that_mixture_meV_per_atom": -37}, "notes_on_the_results": {"notes": ["Through its 7 O, Gd1 shares edges with 9 Gd and 3 Hg, and corners with 1 Gd and 2 Hg. Through its 7 O, Gd2 shares edges with 8 Gd and 2 Hg, and corners with 1 Gd and 2 Hg. Through its 4 O, Hg shares edges with 5 Gd, and corners with 4 Gd and 2 Hg (Hg–O–Hg 81°).", "The formation energy is relative to ferromagnetic hcp Gd, solid Hg and O₂ molecules.", "The magnetic order is undecided, since the lowest states are too close to rank with confidence."]}, "run_times": {"relaxation_and_ground_state": ["r²SCAN single point, 8 runs (spin-polarised): from 9 s (14 atoms, 48 k-points, light settings) to 48 s (14 atoms, 200 k-points) on 4 vCPUs, summing to 3.7 min.", "r²SCAN single point, 5 runs (28 atoms, spin-polarised): from 6 s (24 k-points, light settings) to 29 s (100 k-points) on 16 vCPUs (AMD EPYC), summing to 62 s.", "r²SCAN relaxation (14 atoms, 48 k-points, spin-polarised, 5 steps): 56 s on 4 vCPUs (Intel Xeon Platinum 8375C).", "r²SCAN single point, 7 runs (14 atoms, spin-polarised, light settings): from 22 s to 42 s (both of those: 48 k-points) on 4 vCPUs (Intel Xeon), summing to 3.5 min.", "r²SCAN single point, 12 runs (28 atoms, spin-polarised, light settings): from 7 s to 15 s (both of those: 30 k-points) on 16 vCPUs, summing to 2.2 min.", "r²SCAN single point with band energies, 3 runs (28 atoms, spin-polarised): from 37 s (18 k-points, bands at 15 k-points) to 4.8 min (100 k-points, bands at 57 k-points) on 4 vCPUs, summing to 6.5 min.", "r²SCAN+SOC single point with band energies (28 atoms, 18 k-points, bands at 15 k-points): 38 min on 4 vCPUs (AMD EPYC).", "Together these used 4.3 vCPU-hours."]}}